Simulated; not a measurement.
{"formula": "Li3LuBr6", "space_group": "C2/c", "property": "relaxed structure and formation energy", "method": {"name": "r²SCAN+rVV10", "program": "dft"}, "notes": ["A learned potential took the relaxation's first steps, and DFT finished it. No distortion of lower symmetry was looked for, except any that an order of spins or orbitals brings, so the crystal may be unstable against one.", "The hull is built from a list of measured and predicted phases of these elements, in the same method. Most of those were relaxed by a learned potential and then loosely by DFT, which in a few left the potential's cell as it was.", "A label such as Li1 counts that element's sites, in the structure's order.", "The formation energy is relative to bcc Li, hcp Lu (ferromagnetic in r²SCAN+rVV10, unlike the real metal; the moments lower that metal by about 25 meV per Lu atom) and solid Br₂.", "The gap of a halide in r²SCAN+rVV10 is typically 25 to 35% too narrow, by our tests."], "values": {"formation_energy_eV_per_atom": -1.864, "energy_above_hull_meV_per_atom": 3, "cohesive_energy_eV_per_atom": 3.7, "band_gap_eV": 4.88, "gap_is_direct": false, "least_direct_gap_eV": 4.98, "density_g_per_cm3": 4.49, "volume_Å3_per_atom": 24.98, "magnetic_order": "none", "dimensions_of_bonding": 3, "is_polar": false, "nearest_neighbours_Å": {"Li–Br": 2.69, "Lu–Br": 2.73}, "neighbours": {"Li1": "6 Br (2 at 2.72, 2 at 2.73 and 2 at 2.78 Å) [LiBr₆ octahedron]", "Li2": "6 Br at 2.69 to 2.82 Å [LiBr₆ octahedron]", "Lu": "6 Br (4 at 2.73 and 2 at 2.74 Å) [LuBr₆ octahedron]", "Br1": "3 Li (1 at 2.69, 1 at 2.72 and 1 at 2.80 Å) and 1 Lu at 2.73 Å", "Br2": "3 Li (2 at 2.70 and 1 at 2.78 Å) and 1 Lu at 2.74 Å", "Br3": "3 Li (1 at 2.69, 1 at 2.73 and 1 at 2.82 Å) and 1 Lu at 2.73 Å"}, "shortest_distances_of_other_pairs_Å": {"Li–Li": 3.79, "Li–Lu": 3.86}, "lowest_mixture_of_other_formulas": [{"formula": "LiBr", "space_group": "Fm-3m", "share_of_atoms": 0.6, "formation_energy_eV_per_atom": -1.736, "structure_is_from": "the Materials Project"}, {"formula": "LuBr3", "space_group": "C2/m", "share_of_atoms": 0.4, "formation_energy_eV_per_atom": -2.062, "structure_is_by_analogy": true}], "energy_above_that_mixture_meV_per_atom": 3}, "structure": {"cell": {"a": 6.755, "b": 11.667, "c": 12.876, "beta": 100.05}, "sites": [["Li", "4e", 0, 0.586, 0.25], ["Li", "8f", 0.243, 0.4191, 0.4998], ["Lu", "4c", 0.25, 0.25, 0], ["Br", "8f", 0.1238, 0.2542, 0.6219], ["Br", "8f", 0.1244, 0.4168, 0.1232], ["Br", "8f", 0.1314, 0.0812, 0.1227]], "relaxed_in": "r²SCAN+rVV10", "before_relaxation": {"source": "a guess, made by putting other elements into another crystal's structure, and relaxing or resizing it with learned potentials", "space_group": "C2/c", "cell": {"a": 6.832, "b": 11.725, "c": 13.059, "beta": 100}, "sites": [["Li", "4e", 0, 0.5898, 0.25], ["Li", "8f", 0.2379, 0.4193, 0.4966], ["Lu", "4c", 0.25, 0.25, 0], ["Br", "8f", 0.12, 0.2546, 0.6188], ["Br", "8f", 0.1269, 0.417, 0.1219], ["Br", "8f", 0.137, 0.0821, 0.1219]]}}, "notes_on_the_results": {"notes": ["Through its 6 Br, Li1 shares edges with 4 Li and 2 Lu, and corners with 4 Li (Li–Br–Li 177°) and 2 Lu. Through its 6 Br, Li2 shares edges with 5 Li and 3 Lu, and corners with 2 Li (Li–Br–Li 177°). Through its 6 Br, Lu shares edges with 8 Li, and corners with 2 Li.", "Another structure of this formula, one built by analogy with a form of Li₃ErBr₆, in space group C2, lies 1 meV per atom below the crystal, which counts as a tie, and has nearly the same volume.", "The relaxed crystal is itself among the listed phases, one built by analogy with a form of Li₃ErBr₆.", "No moments survive from a start with parallel spins.", "The band gap is indirect, from Γ to the zone-boundary point k = (0.5, 0.5, −0.5). The least direct gap lies at the zone-boundary point k = (0, 1, 0). Here k is in the reciprocal axes of the conventional cell."], "on_the_method": {"known_error": "On compounds with a large volume per atom in our tests, it missed measured formation enthalpies by 0.06 eV per atom and volumes by 1.7% on average. Its competing phases and elements may have used any of our builds. Put on one zero, their energies agreed within 0.13 meV per atom in nine of ten, but about one magnetic run in fifty ended in another state."}}, "run_times": {"relaxation_and_ground_state": ["The learned potential PET-MAD, first guess at the structure, which DFT may not use (20 atoms): 13 s on 4 vCPUs (AMD EPYC).", "r²SCAN+rVV10 single point, 2 runs (20 atoms): 6 s (24 k-points, spin-polarised) and 12 s (108 k-points) on 16 vCPUs.", "r²SCAN+rVV10 relaxation (20 atoms, 24 k-points, 5 steps): 7 s on 16 vCPUs (AMD EPYC).", "r²SCAN+rVV10 single point with band energies, 2 runs (20 atoms, 24 k-points): 11 s (bands at 55 k-points) and 12 s (bands at 18 k-points) on 16 vCPUs (Intel Xeon).", "Together these used 14 vCPU-minutes."]}}